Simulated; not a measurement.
{"formula": "BaPdTeO6", "space_group": "P312", "property": "large polarons", "method": {"name": "r²SCAN, by Fröhlich's model and Feynman's solution of it, from the band masses, the Born charges and the vibrations at Γ", "program": "dft", "known_error": "In our tests on six simple semiconductors and halides, the electrons' coupling lay within 20% of the value that follows from measurements in five (listed by Devreese, arXiv:cond-mat/0004497) and was half of it in CuCl (whose measured phonon we took from memory), and holes, edges of d or f bands and compounds of Pb, Bi or Po weren't tested."}, "notes": ["Spin–orbit coupling is left out. Where an edge is made of the levels of Te, other than s levels, it can change that carrier's mass severalfold, and the other values change with the mass.", "Masses are in electron masses, at the polar phonons' energy from each band edge, and α is the Fröhlich coupling. The model leaves out short-range forces, which can trap a carrier whatever its α.", "Here k is in the reciprocal vectors of the cell that is given.", "The remaining notes are on the crystal's structure and ground state.", "In our tests on compounds of Rh, Ir, Pd, Pt or Au with oxygen or a halogen, the gap in r²SCAN was typically 30 to 50% narrower than HSE06's, which may itself be too wide."], "caution": "Some of these results are doubtful; see the notes after them.", "structure": {"cell": {"a": 5.22, "c": 5.841}, "sites": [["Ba", "1a", 0, 0, 0], ["Pd", "1d", "1/3", "2/3", 0.5], ["Te", "1f", "2/3", "1/3", 0.5], ["O", "6l", 0.3798, 0.0095, 0.6873]], "relaxed_in": "r²SCAN", "starting_structure": "a calculated one from the Alexandria database"}, "values": {"electron_frohlich_coupling": 3.54, "electron_polaron_binding_meV": 152, "electron_polaron_mass_m_e": 4.4, "hole_frohlich_coupling": 4.54, "hole_polaron_binding_meV": 201, "hole_polaron_mass_m_e": 12, "mean_longitudinal_polar_phonon_meV": 42}, "ground_state": {"method": "r²SCAN", "program": "dft", "energy_above_hull_meV_per_atom": 0, "magnetic_order": "none"}, "notes_on_the_results": {"notes": ["ε∞ is 4.42 and ε₀ is 10.2, and 1/ε∞ − 1/ε₀, as a mean over directions, is 0.130. The longitudinal polar modes that screen most lie between 13 and 84 meV. One mean stands for them only roughly.", "Electrons, at a point near k = (0.67, −0.33, 0.04): the conductivity mass is 1.9, and α uses ⟨√m⟩² = 1.8. Summed over the polar modes, α is 3.54, and with a mean phonon of 41 meV the length √(ħ/2mω) is 7.1 Å. The polaron is bound by 152 meV, and its mass is 4.4. By direction and band, the masses run from about 1.3 to 4.8 or more, so one mass stands for them only roughly.", "Holes, at a point near k = (0.66, −0.33, 0.01): the conductivity mass is 3.7, and α uses ⟨√m⟩² = 3.2. Summed over the polar modes, α is 4.54, and with a mean phonon of 41 meV the length √(ħ/2mω) is 5.3 Å. The polaron is bound by 201 meV, and its mass is 12. So heavy a carrier, with so short a length, may really be a small polaron, which this model doesn't describe.", "Each band within 0.12 eV of an edge is calculated out to 0.4 Å⁻¹ from it, and interpolated smoothly between the calculated directions. The conductivity mass is from the carriers' mean squared speed in those bands, by Boltzmann's weights. Their kT is set to two fifths of the phonons' energy, so that a parabolic band's current would be carried at that energy.", "For the coupling and the range of masses, a band is taken as a parabola in each direction, which understates α and the polaron's mass where it flattens further out. Where it doesn't reach the phonons' energy, the parabola is fitted where it comes nearest to that, and is rough. In the coupling, a split-off band counts by its Boltzmann factor at 300 K, or is left out if it's over 0.04 eV away and flat in some direction. A polaron's mass is the conductivity mass times the factor that Feynman's whole solution gives for the ellipsoid that best fits its band."]}, "run_times": {"this_property": ["r²SCAN DFPT Γ-point phonons, permittivity and Born charges with their ground state (9 atoms, 5×5×5 k-mesh, further k-points of its own for the field's response): 25 s on 16 vCPUs (AMD EPYC).", "r²SCAN single point with band energies, 3 runs (9 atoms, 81 k-points): from 7 s (bands at 1 k-point) to 11 s (bands at 71 k-points) on 4 vCPUs (AMD EPYC), summing to 25 s.", "r²SCAN single point with band energies (9 atoms, 81 k-points, bands at 197 k-points): 9 s on 16 vCPUs (AMD EPYC).", "Together these used 11 vCPU-minutes."]}}